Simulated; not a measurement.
{"formula": "Cs2Mo3O9(TeO3)", "space_group": "P6_3", "property": "infrared spectrum", "method": {"name": "r²SCAN, from the harmonic vibrations at Γ and the Born charges", "program": "dft", "known_error": "In our tests of r²SCAN on 200 measured infrared and Raman lines of 41 crystals, half of the frequencies were within 1.6% and nine in ten within 7%, soft ones worst, but no intensity was compared with a measurement."}, "notes": ["By symmetry, the optical modes are 18E2, seen in Raman spectra alone; 17A + 17E1, seen in both Raman and infrared spectra; and 18B, seen in neither.", "Only a few kinds of bond are examined in naming a mode's motion, so it may also stretch others.", "The lines are at their harmonic, transverse frequencies. Stability away from Γ wasn't calculated. Intensities are areas, averaged over directions and for a mole of the formula as it's written. A relative one has the largest as 100, and is null where symmetry forbids the line. Brackets give the direction of the field that is absorbed. Only the main shares of the kinetic energy are given.", "The values leave out spin–orbit coupling.", "The remaining notes are on the crystal's structure and ground state.", "In a wide-gap oxide of Ti, V, Nb, Ta, Mo or W, the gap in r²SCAN is typically 0 to 15% below the measured edge of absorption, by our tests."], "caution": "Some of these results are doubtful; see the notes after them.", "structure": {"cell": {"a": 7.426, "c": 12.295}, "sites": [["Cs", "2b", "1/3", "2/3", 0], ["Cs", "2b", "1/3", "2/3", 0.3637], ["Mo", "6c", 0.1349, 0.3388, 0.6636], ["Te", "2a", 0, 0, 0.4276], ["O", "6c", 0.0894, 0.5452, 0.6251], ["O", "6c", 0.1159, 0.8579, 0.4999], ["O", "6c", 0.1236, 0.8737, 0.1749], ["O", "6c", 0.1853, 0.796, 0.7991]], "relaxed_in": "r²SCAN", "starting_structure": "a measured one from the Crystallography Open Database"}, "values": {"infrared_active_lines": 34, "strongest_line_cm-1": 634, "its_intensity_km_per_mol": 6742, "total_intensity_km_per_mol": 21072, "highest_polar_longitudinal_frequency_cm-1": 947, "lines": [{"frequency_cm-1": 28, "symmetry": "E2", "relative_intensity": null, "raman_active": true, "kinetic_energy": "Cs 59%, Mo 19%"}, {"frequency_cm-1": 47, "symmetry": "E1 (⊥ c)", "relative_intensity": 0, "raman_active": true, "kinetic_energy": "Cs 89%"}, {"frequency_cm-1": 49, "symmetry": "B", "relative_intensity": null, "raman_active": false, "kinetic_energy": "Cs 99%"}, {"frequency_cm-1": 51, "symmetry": "A (∥ c)", "relative_intensity": 0, "raman_active": true, "kinetic_energy": "Cs 87%"}, {"frequency_cm-1": 53, "symmetry": "E2", "relative_intensity": null, "raman_active": true, "kinetic_energy": "Cs 70%, Mo 19%"}, {"frequency_cm-1": 60, "symmetry": "E2", "relative_intensity": null, "raman_active": true, "kinetic_energy": "Cs 65%, Mo 17%"}, {"frequency_cm-1": 62, "symmetry": "E1 (⊥ c)", "relative_intensity": 1, "raman_active": true, "kinetic_energy": "Cs 76%"}, {"frequency_cm-1": 64, "symmetry": "B", "relative_intensity": null, "raman_active": false, "kinetic_energy": "Cs 44%, Mo 28%, O 16%"}, {"frequency_cm-1": 78, "symmetry": "A (∥ c)", "relative_intensity": 0, "raman_active": true, "kinetic_energy": "Cs 81%"}, {"frequency_cm-1": 85, "symmetry": "B", "relative_intensity": null, "raman_active": false, "kinetic_energy": "Cs 54%, Mo 20%, O 16%"}, {"frequency_cm-1": 104, "symmetry": "E2", "relative_intensity": null, "raman_active": true, "kinetic_energy": "O 41%, Te 33%, Mo 23%"}, {"frequency_cm-1": 107, "symmetry": "A (∥ c)", "relative_intensity": 0, "raman_active": true, "kinetic_energy": "Mo 54%, O 45%"}, {"frequency_cm-1": 110, "symmetry": "E1 (⊥ c)", "relative_intensity": 0, "raman_active": true, "kinetic_energy": "O 42%, Mo 29%, Te 27%"}, {"frequency_cm-1": 117, "symmetry": "B", "relative_intensity": null, "raman_active": false, "kinetic_energy": "Mo 60%, O 39%"}, {"frequency_cm-1": 130, "symmetry": "E2", "relative_intensity": null, "raman_active": true, "kinetic_energy": "O 62%, Mo 23%"}, {"frequency_cm-1": 131, "symmetry": "E1 (⊥ c)", "relative_intensity": 0, "raman_active": true, "kinetic_energy": "O 63%, Te 19%, Mo 17%"}, {"frequency_cm-1": 159, "symmetry": "B", "relative_intensity": null, "raman_active": false, "kinetic_energy": "O 61%, Mo 24%"}, {"frequency_cm-1": 159, "symmetry": "E1 (⊥ c)", "relative_intensity": 4, "raman_active": true, "kinetic_energy": "Mo 47%, O 42%"}, {"frequency_cm-1": 159, "symmetry": "E2", "relative_intensity": null, "raman_active": true, "kinetic_energy": "O 45%, Mo 41%"}, {"frequency_cm-1": 165, "symmetry": "A (∥ c)", "relative_intensity": 0, "raman_active": true, "kinetic_energy": "O 72%, Mo 19%"}, {"frequency_cm-1": 187, "symmetry": "B", "relative_intensity": null, "raman_active": false, "kinetic_energy": "O 56%, Te 37%"}, {"frequency_cm-1": 188, "symmetry": "A (∥ c)", "relative_intensity": 0, "raman_active": true, "kinetic_energy": "O 49%, Te 33%, Mo 17%"}, {"frequency_cm-1": 192, "symmetry": "E2", "relative_intensity": null, "raman_active": true, "kinetic_energy": "O 65%, Mo 30%"}, {"frequency_cm-1": 195, "symmetry": "E1 (⊥ c)", "relative_intensity": 11, "raman_active": true, "kinetic_energy": "O 64%, Mo 32%"}, {"frequency_cm-1": 216, "symmetry": "B", "relative_intensity": null, "raman_active": false, "kinetic_energy": "O 75%, Mo 17%"}, {"frequency_cm-1": 220, "symmetry": "A (∥ c)", "relative_intensity": 1, "raman_active": true, "kinetic_energy": "O 60%, Mo 22%, Te 18%"}, {"frequency_cm-1": 224, "symmetry": "E2", "relative_intensity": null, "raman_active": true, "kinetic_energy": "O 89%"}, {"frequency_cm-1": 225, "symmetry": "E1 (⊥ c)", "relative_intensity": 12, "raman_active": true, "kinetic_energy": "O 89%"}, {"frequency_cm-1": 253, "symmetry": "A (∥ c)", "relative_intensity": 1, "raman_active": true, "kinetic_energy": "O 90%"}, {"frequency_cm-1": 254, "symmetry": "B", "relative_intensity": null, "raman_active": false, "kinetic_energy": "O 71%, Mo 29%"}, {"frequency_cm-1": 263, "symmetry": "A (∥ c)", "relative_intensity": 0, "raman_active": true, "kinetic_energy": "Mo 47%, O 45%"}, {"frequency_cm-1": 263, "symmetry": "E2", "relative_intensity": null, "raman_active": true, "kinetic_energy": "O 82%, Mo 16%"}, {"frequency_cm-1": 264, "symmetry": "E1 (⊥ c)", "relative_intensity": 3, "raman_active": true, "kinetic_energy": "O 85%"}, {"frequency_cm-1": 270, "symmetry": "B", "relative_intensity": null, "raman_active": false, "kinetic_energy": "O 52%, Mo 36%"}, {"frequency_cm-1": 292, "symmetry": "E2", "relative_intensity": null, "raman_active": true, "kinetic_energy": "O 81%, Mo 16%"}, {"frequency_cm-1": 294, "symmetry": "E1 (⊥ c)", "relative_intensity": 4, "raman_active": true, "kinetic_energy": "O 81%, Mo 16%"}, {"frequency_cm-1": 309, "symmetry": "A (∥ c)", "relative_intensity": 0, "raman_active": true, "kinetic_energy": "O 89%"}, {"frequency_cm-1": 311, "symmetry": "B", "relative_intensity": null, "raman_active": false, "kinetic_energy": "O 89%"}, {"frequency_cm-1": 322, "symmetry": "E1 (⊥ c)", "relative_intensity": 4, "raman_active": true, "kinetic_energy": "O 91%"}, {"frequency_cm-1": 323, "symmetry": "E2", "relative_intensity": null, "raman_active": true, "kinetic_energy": "O 91%"}, {"frequency_cm-1": 355, "symmetry": "A (∥ c)", "relative_intensity": 8, "raman_active": true, "kinetic_energy": "O 84%, Mo 16%"}, {"frequency_cm-1": 369, "symmetry": "E1 (⊥ c)", "relative_intensity": 1, "raman_active": true, "kinetic_energy": "O 87%"}, {"frequency_cm-1": 374, "symmetry": "E2", "relative_intensity": null, "raman_active": true, "kinetic_energy": "O 89%"}, {"frequency_cm-1": 381, "symmetry": "B", "relative_intensity": null, "raman_active": false, "kinetic_energy": "O 99%"}, {"frequency_cm-1": 399, "symmetry": "A (∥ c)", "relative_intensity": 2, "raman_active": true, "kinetic_energy": "O 87%"}, {"frequency_cm-1": 412, "symmetry": "B", "relative_intensity": null, "raman_active": false, "kinetic_energy": "O 83%, Mo 16%"}, {"frequency_cm-1": 415, "symmetry": "E2", "relative_intensity": null, "raman_active": true, "kinetic_energy": "O 99%"}, {"frequency_cm-1": 416, "symmetry": "E1 (⊥ c)", "relative_intensity": 2, "raman_active": true, "kinetic_energy": "O 97%"}, {"frequency_cm-1": 432, "symmetry": "E1 (⊥ c)", "relative_intensity": 21, "raman_active": true, "kinetic_energy": "O 64%, Mo 34%"}, {"frequency_cm-1": 433, "symmetry": "E2", "relative_intensity": null, "raman_active": true, "kinetic_energy": "O 61%, Mo 37%"}, {"frequency_cm-1": 436, "symmetry": "B", "relative_intensity": null, "raman_active": false, "kinetic_energy": "O 95%"}, {"frequency_cm-1": 437, "symmetry": "A (∥ c)", "relative_intensity": 0, "raman_active": true, "kinetic_energy": "O 95%"}, {"frequency_cm-1": 461, "symmetry": "A (∥ c)", "relative_intensity": 3, "raman_active": true, "kinetic_energy": "O 99%"}, {"frequency_cm-1": 470, "symmetry": "B", "relative_intensity": null, "raman_active": false, "kinetic_energy": "O 98%"}, {"frequency_cm-1": 627, "symmetry": "E2", "relative_intensity": null, "raman_active": true, "kinetic_energy": "O 89%"}, {"frequency_cm-1": 634, "symmetry": "E1 (⊥ c)", "relative_intensity": 100, "raman_active": true, "kinetic_energy": "O 88%"}, {"frequency_cm-1": 680, "symmetry": "E2", "relative_intensity": null, "raman_active": true, "kinetic_energy": "O 92%", "motion": "stretches Mo–O"}, {"frequency_cm-1": 681, "symmetry": "E1 (⊥ c)", "relative_intensity": 82, "raman_active": true, "kinetic_energy": "O 92%", "motion": "stretches Mo–O"}, {"frequency_cm-1": 717, "symmetry": "A (∥ c)", "relative_intensity": 19, "raman_active": true, "kinetic_energy": "O 90%", "motion": "stretches Mo–O"}, {"frequency_cm-1": 734, "symmetry": "B", "relative_intensity": null, "raman_active": false, "kinetic_energy": "O 92%", "motion": "stretches Mo–O"}, {"frequency_cm-1": 751, "symmetry": "A (∥ c)", "relative_intensity": 10, "raman_active": true, "kinetic_energy": "O 94%"}, {"frequency_cm-1": 786, "symmetry": "B", "relative_intensity": null, "raman_active": false, "kinetic_energy": "O 93%"}, {"frequency_cm-1": 806, "symmetry": "B", "relative_intensity": null, "raman_active": false, "kinetic_energy": "O 80%, Mo 20%", "motion": "stretches Mo–O"}, {"frequency_cm-1": 806, "symmetry": "A (∥ c)", "relative_intensity": 0, "raman_active": true, "kinetic_energy": "O 80%, Mo 20%", "motion": "stretches Mo–O"}, {"frequency_cm-1": 857, "symmetry": "E1 (⊥ c)", "relative_intensity": 2, "raman_active": true, "kinetic_energy": "O 83%, Mo 17%", "motion": "stretches Mo–O"}, {"frequency_cm-1": 858, "symmetry": "E2", "relative_intensity": null, "raman_active": true, "kinetic_energy": "O 83%, Mo 17%", "motion": "stretches Mo–O"}, {"frequency_cm-1": 905, "symmetry": "A (∥ c)", "relative_intensity": 17, "raman_active": true, "kinetic_energy": "O 89%", "motion": "stretches Mo–O"}, {"frequency_cm-1": 944, "symmetry": "E1 (⊥ c)", "relative_intensity": 0, "raman_active": true, "kinetic_energy": "O 96%", "motion": "stretches Mo–O"}, {"frequency_cm-1": 945, "symmetry": "E2", "relative_intensity": null, "raman_active": true, "kinetic_energy": "O 96%", "motion": "stretches Mo–O"}, {"frequency_cm-1": 945, "symmetry": "B", "relative_intensity": null, "raman_active": false, "kinetic_energy": "O 86%", "motion": "stretches Mo–O"}]}, "ground_state": {"method": "r²SCAN", "program": "dft", "energy_above_hull_meV_per_atom": 0, "magnetic_order": "none"}, "notes_on_the_results": {"notes": ["The second strongest line, at 681 cm⁻¹, is 82% as strong as the strongest, so a small error could make them change places.", "The Born charges, as means over directions and each element's atoms, are 1.45 for Cs, 6.43 for Mo, 3.65 for Te and −2.15 for O. A line's dipole needn't follow from the mean Born charges, since their principal values run from 4.49 to 8.72 for Mo and from −5.72 to −0.71 for O."]}, "run_times": {"this_property": ["r²SCAN DFPT Γ-point phonons, permittivity and Born charges with their ground state (36 atoms, 18 k-points, further k-points of its own for the field's response): 1.8 min on 16 vCPUs (AMD EPYC)."]}}